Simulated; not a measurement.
{"formula": "BaRhSb2", "space_group": "Cmcm", "property": "orbital make-up of the electronic states", "method": {"name": "r²SCAN+rVV10, with Löwdin's projections of the states", "program": "our DFT code", "known_error": "In our tests on 61 crystals, our DFT code and VASP agreed within 0.05 eV on a centre and 1 point on a share nine times in ten, but another choice of orbitals often changes a share by 10 to 60% of itself, and typically moves a centre by 0.1 eV, or by 0.3 for an early metal's d and 0.7 for a metal's p."}, "notes": ["Our DFT code projects the states on free atoms' orbitals, made orthogonal by Löwdin's method, and our own script averages over energy, so counts and shares are approximate.", "A shell's centre is the mean energy of the middle 80% of its filled states, over all its element's atoms, and its marks are the means around their 10% and 90% points. Its count includes its share of the bonds, so a formally empty shell has one too.", "Energies are from the Fermi level, and states are counted down to −12 eV, or −17 for Ba 5p, Sb 5s and Sb 5p. A shell may have gaps between its marks, so its centre is a mean and needn't be a level. Weight in a distant band can pull a mark far out, and the centre too.", "Densities of states are of both spins, and are converged to about 5%, except beside narrow peaks and in dips. Those at the Fermi level are averaged over about 0.1 eV, so beside a steep edge they take in its tail.", "The rest of the states lies in shells that aren't named, such as most elements' outer s, or in no orbital, as between the atoms. Most metals' empty p shells aren't projected on, so their neighbours' counts and shares take in part of that weight.", "The empty d shell of Ba is projected on for the shares, and not for the counts.", "The d shell of Ba is wide enough to take in part of the neighbours' states, so its weight at the Fermi level can be too high.", "These states are calculated without spin–orbit coupling, which would split Ba 5p and Sb 5p."], "structure": {"cell": {"a": 4.838, "b": 18.488, "c": 4.829}, "sites": [["Ba", "4c", 0, 0.1063, 0.25], ["Rh", "4c", 0, 0.3108, 0.25], ["Sb", "4c", 0, 0.4518, 0.25], ["Sb", "4c", 0, 0.7496, 0.25]], "relaxed_in": "r²SCAN+rVV10", "starting_structure": "a calculated one, made by putting other elements into a structure from the Materials Project or the Crystallography Open Database and relaxing it with the learned potential PET-OMat"}, "values": {"filled_shells": {"Ba 5p": {"electrons_per_atom": 6.0, "centre_eV": -13.57, "lower_mark_eV": -13.8, "upper_mark_eV": -12.8}, "Rh 4d": {"electrons_per_atom": 8.5, "centre_eV": -2.54, "lower_mark_eV": -4.3, "upper_mark_eV": -1.0}, "Sb 5s": {"electrons_per_atom": 1.7, "centre_eV": -9.58, "lower_mark_eV": -11.0, "upper_mark_eV": -5.2}, "Sb 5p": {"electrons_per_atom": 3.7, "centre_eV": -3.01, "lower_mark_eV": -6.1, "upper_mark_eV": -0.7}}, "states_at_the_fermi_level_per_eV_per_atom": 0.43, "mean_states_per_eV_per_atom_in_ranges_from_the_fermi_level": {"−1.5 to 0 eV": 0.65, "−0.3 to 0 eV": 0.41, "0 to 0.3 eV": 0.48, "0 to 1.5 eV": 0.4}, "shares_at_the_fermi_level_percent": {"Sb 5p": 40, "Rh 4d": 33, "Ba 5d": 15, "Sb 5s": 6, "the rest": 5}, "states_at_the_fermi_level_per_eV_per_atom_of_its_element": {"Ba 5d": 0.26, "Rh 4d": 0.57, "Sb 5s": 0.053, "Sb 5p": 0.35}}, "ground_state": {"method": "r²SCAN+rVV10", "program": "our DFT code", "energy_above_hull_meV_per_atom": 0, "magnetic_order": "none"}, "notes_on_the_results": {"notes": ["Within 1.5 eV of the Fermi level the density of states, per eV and atom and averaged over about 0.1 eV, is highest (1.00) at the lower end of that range. Within 1.5 eV of the Fermi level it is lowest (0.29) at +0.85 eV."]}, "run_times": {"this_property": ["Our DFT code, r²SCAN+rVV10 single point with density of states, 2 runs (8 atoms, 8×8×8 k-mesh, 14×14×14 k-mesh for the density of states): 40 to 43 s each on 16 vCPUs (AMD EPYC).", "Of these, the runs added for the analysis of the shells (methods run: r²SCAN+rVV10) used 11 vCPU-minutes.", "Of these, the runs added for the analysis of the Fermi level (methods run: r²SCAN+rVV10) used 11 vCPU-minutes.", "A calculation may also rest on runs that weren't added for it."]}}